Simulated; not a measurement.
{"formula": "Bi5O7(NO3)", "space_group": "P2_1/c", "property": "point defect", "of": {"defect": "O vacancy", "site": ["O", "4e", 0.4805, 0.7427, 0.7164]}, "method": {"name": "r²SCAN supercell at one k-point, searched from several starting structures in PBEsol, corrected for its size, and set against HSE06's band edges", "program": "VASP 6.6.1, with our DFT code for the band edges and the permittivity, and pydefect 0.10.1 for the correction", "known_error": "Seven anion vacancies' levels were 0.6 eV from measured ones on average; formation energies were 0.5 eV off for Schottky and Frenkel pairs, nearly all in halides, and a like calculation of neutral oxygen vacancies was 0.8 eV off."}, "notes": ["In such a compound of Bi, HSE06's gap may be too wide as well as too narrow, and the levels' depths err with it. The edges' error also passes into the formation energies of charged states, and of those with a shallow or localised carrier."], "caution": "Some of these results are doubtful; see the notes after them.", "values": {"host_band_gap_eV": 3.91, "stable_charges": [2, 0], "further_charges_may_be_stable": true, "transition_levels": [{"charges": "+2/0", "above_valence_band_eV": 2.48, "below_conduction_band_eV": 1.44}], "formation_energy_with_fermi_level_at_valence_band_top_eV": {"+2": -1.62, "+1": 0.87, "0": 3.33}, "formation_energy_with_fermi_level_in_mid_gap_eV": 2.29, "growth_for_these_energies": {"chemical_potentials_from_elements_at_0_K_eV": {"O": -0.34}, "in_equilibrium_with": ["N₂ gas at 1000 K and 1 bar", "solid Bi₂O₃ from the Materials Project"]}, "capture_of_a_carrier": {"charge_before": 0, "captures": "hole", "zero_phonon_line_eV": 2.46, "relaxation_energy_eV": 1.19, "mean_phonon_energy_meV": 36, "huang_rhys_factor": null, "classical_barrier_to_nonradiative_capture_eV": 0.34, "emission_peak_if_radiative_eV": 1.27, "emission_width_at_300_K_eV": 0.63}}, "structure": {"cell": {"a": 8.644, "b": 23.362, "c": 5.559, "beta": 108.34}, "sites": [["Bi", "4e", 0.0013, 0.2014, 0.1984], ["Bi", "4e", 0.3018, 0.5613, 0.4132], ["Bi", "4e", 0.3476, 0.6879, 0.905], ["Bi", "4e", 0.3478, 0.189, 0.8778], ["Bi", "4e", 0.3622, 0.0615, 0.4013], ["N", "4e", 0.0035, 0.0741, 0.6867], ["O", "4e", 0.0692, 0.6105, 0.9789], ["O", "4e", 0.0685, 0.5302, 0.7821], ["O", "4e", 0.145, 0.7453, 0.6602], ["O", "4e", 0.1496, 0.083, 0.8171], ["O", "4e", 0.1596, 0.234, 0.6006], ["O", "4e", 0.2525, 0.641, 0.529], ["O", "4e", 0.3986, 0.1455, 0.5705], ["O", "4e", 0.4579, 0.5291, 0.7729], ["O", "4e", 0.4805, 0.7427, 0.7164], ["O", "4e", 0.4877, 0.5968, 0.2937]], "relaxed_in": "r²SCAN", "starting_structure": "a measured one from the Crystallography Open Database"}, "ground_state": {"method": "r²SCAN", "program": "our DFT code", "energy_above_hull_meV_per_atom": 0, "magnetic_order": "none"}, "notes_on_the_results": {"notes": ["Charges from +2 to 0 were calculated, in a supercell of 128 atoms whose images lie 8.7 Å apart. There, at one mean-value k-point, away from Γ, VASP relaxed nine defect structures with PBEsol, and then, with r²SCAN, the best at each charge that the defect held. A relaxation stops, often at its first step in the second functional, once it is predicted to gain under 4 meV more in the first or 8 meV in the second, and that gain is counted. One that runs out of steps may have up to 50 meV left. The size correction (after Kumagai and Oba) uses a static permittivity of 18 to 24 by axis. Of two sites it is on the one that is lowest at a charge of +2, by 1.19 eV in PBEsol. Its other charges were started only there, and on another site its levels may differ. Of the ten sites that O has, only three were calculated.", "Aligned by the mean electrostatic potential, HSE06's valence-band top lies 0.49 eV below r²SCAN's, and its conduction-band bottom 0.41 eV above r²SCAN's, whose gap is 3.01 eV with the supercell's settings. These values leave out spin–orbit coupling, which narrows the ground state's gap by 0.06 eV. Unless it is said below, a deep level stays put while those edges move, so its depth changes by that edge's shift.", "The level (+2/0) takes more than one electron at once, but there the charge +1 lies 0.01 eV higher, so near that a negative U isn't shown.", "At a charge of +2, its 3 nearest Bi (at first 2.13 to 2.38 Å away) move by up to 0.3 Å outwards. At a charge of 0, its 3 nearest Bi (at first 2.13 to 2.38 Å away) move by up to 0.1 Å outwards and 0.2 Å inwards.", "By these energies the crystal can't form from N₂ and O₂ at 1000 K and 1 bar (−1.03 eV for N and −1.10 eV for O), so the growth that needs the least of those gases is taken, whether or not it is the best.", "At a charge of 0 the defect can capture a hole from the valence-band top, which frees 2.46 eV. The atoms then move, by 10.9 amu^½ Å in mass-weighted distance, and give 1.19 eV to phonons, so the emission peaks at 1.27 eV. Of that relaxation, 0.16 eV is the correction for the cell's size, mostly for the ions' polarisation beyond it. The motion and its forces are only those within the cell. By the forces that set off that motion, the phonons' mean energy is 36 meV, and so the Huang–Rhys factor is 33. That makes the band 0.49 eV wide at half its height in the cold, and 0.63 eV at 300 K. The two states' parabolas cross 0.34 eV up, which is the classical barrier to capture without light. Any error in HSE06's gap passes into these energies. This capture is at the level (+1/0), 2.46 eV above the valence-band top and 1.45 eV below the conduction-band bottom. That isn't among the levels above, since the state at a charge of +1 misses being stable by 0.01 eV where it comes nearest. In that state, with one unpaired electron and 62% of the atoms' spin on one Bi, its 3 nearest Bi (at first 2.13 to 2.38 Å away) move by up to 0.4 Å outwards and 0.1 Å inwards. Stiff modes rule the phonons' mean energy, and far softer ones the atoms' motion, so that Huang–Rhys factor can't be trusted. The hole is taken from its band's edge, though by this method it first traps itself in this crystal, by 0.62 eV, which would lower the zero-phonon line by as much. In our tests in GaN, this method's emission peaks were 0.15 to 0.9 eV too low.", "It didn't settle on every site, so a lower one may have been missed. No run was made at a negative charge, since the search stops where PBEsol shows no level of the defect's own for more electrons, so such a state isn't ruled out.", "With the Fermi level less than 0.81 eV above the valence-band top its energy is below zero, so it would form until it had pushed the Fermi level back.", "The remaining notes are on the crystal's structure and ground state.", "Without spin–orbit coupling, a wide gap in r²SCAN of an oxide of Bi is typically within about 10% of the measured edge of absorption."]}, "run_times": {"this_property": ["Our DFT code, r²SCAN single point, 2 runs (64 atoms): 11 s (12 k-points) and 36 s (40 k-points) on 16 vCPUs (AMD EPYC).", "Our DFT code, HSE06 single point with band energies (64 atoms, 6 k-points, bands at 1 k-point): 5.1 min on 32 vCPUs (AMD EPYC).", "Our DFT code, r²SCAN single point with band energies (64 atoms, 20 k-points, bands at 4 k-points): 26 s on 16 vCPUs (AMD EPYC).", "Our DFT code, r²SCAN DFPT Γ-point phonons, permittivity and Born charges with their ground state (64 atoms, 12 k-points, further k-points of its own for the field's response): 8.8 min on 16 vCPUs (AMD EPYC).", "Our DFT code, r²SCAN DFPT Γ-point phonons with their ground state (64 atoms, 40 k-points): 58 min on 16 vCPUs (AMD EPYC).", "pydefect, finite-size charge corrections, 10 runs: 2 to 4 s each on 4 vCPUs (AMD EPYC), summing to 28 s.", "Its runs, timed or not, include those on the perfect crystal, and any on an element, but not those behind its hull of competing phases."]}}